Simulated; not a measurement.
{"title": "Selective deposition: Hf(NMe₂)₄ [tetrakis(dimethylamido)hafnium] on a layer of the inhibitor pyrrole on bare Cu(111)", "layer": {"each_molecule_binds_by": "pyrrole → C₄H₄N* + ½ H₂", "molecules_in_the_full_cell": 6, "molecules_per_nm2": 4.0, "note": "The layer is taken as given here, whether or not it would form and last at a process's temperature."}, "notation": "A star marks what is bound to the surface, and an inhibitor's group is written as its formula in square brackets.", "series": [{"series": "Selective deposition: Hf(NMe₂)₄ [tetrakis(dimethylamido)hafnium] on a layer of pyrrole on each surface", "what_changes": "the surface"}, {"series": "Selective deposition: each precursor on a layer of pyrrole on bare Cu(111)", "what_changes": "the precursor"}, {"series": "Selective deposition: Hf(NMe₂)₄ [tetrakis(dimethylamido)hafnium] on a layer of each inhibitor on bare Cu(111)", "what_changes": "the inhibitor"}], "method": {"slab": "The slab was cut from the bulk crystal, with 4 atomic layers. The lowest 2 are held at the bulk's places. Its pattern was then repeated in a wider cell. Learned potentials proposed the layer's packing. For this record DFT relaxed all but the 54 held atoms of the slab's 162 (Cu₁₀₈C₂₄H₂₄N₆), in a periodic cell of 13.08 by 13.08 Å at 120° (1.48 nm²) that is 30 Å high. Those atoms and that height are the full layer's.", "dft": "Plane-wave PAW DFT, with a cutoff of 510 eV (around which the plane waves fade out), a 2×2 mesh of k-points shifted from Γ by 0.5 and 0.5 of a step, Gaussian smearing of 0.2 eV and a dipole correction. Each gas is one molecule in a box, at the same cutoff. Structures were converged on r²SCAN+rVV10's own forces, to 0.05 eV/Å, or at worst 0.1, unless a doubt says otherwise, by our optimiser, in which a learned potential only chooses the next point. Each energy is then a single point with a search for lower electronic states, magnetic ones included. The values in optB88-vdW and rev-vdW-DF2 are such single points on r²SCAN+rVV10's structures, and not those methods' own minima or saddles.", "search": "The structures were proposed by the potential PET-MAD (PET-MAD-S 1.6, learned from r²SCAN without spin), with D3(BJ) added. For binding, the whole precursor was dropped on the layer from up to 28 starts, and the lowest were briefly annealed with the layer. A reaction's own start counts as bound too, unless the potential's way in to it has a hump that would hinder it. A lower start behind such a hump is noted, or listed as a reaction if it binds by over 1.8 eV. Each search's energies count from the lowest, in DFT, of a few forms of the layer alone, among them any lower one that it had itself made. These reactions were searched, unless a note says otherwise: up to three sorts with the face itself, at the roomiest places that the layer leaves, and the likeliest of a few sorts of attack on the inhibitor. For each, the precursor was lowered into the layer from up to 28 starts, held with its bonds half made, and annealed. The lowest structures were climbed to saddles, or scanned along those bonds. Where the top was low, the precursor was also drawn back out by stages, to look for a higher point on its way in. DFT then converged the best path's top and its products, but didn't follow the path between them. A saddle has a negative curvature in DFT along the reacting bonds, and may have soft unstable motions besides. Where none was reached, the top is a structure that springs held, without the springs' energy, which can lie above or below the true saddle. Where the way in has a top too, the values are for the one whose free energy at 500 K is estimated to be higher, and each rate takes whichever is higher by its own method and temperature. A second learned potential also annealed some of the best structures, and its structure is used where DFT found that clearly lower. A lower pose or path, or another reaction altogether, may exist.", "states": "All of these are r²SCAN+rVV10's, unless a key names another method. An atom's number is its place in the cell, and a bonded neighbour is any atom within about 1.3 times the sum of the covalent radii, which at a saddle can be a mere contact. Energies count from the surface before the step, with any arriving gas far away. The dipole is the whole cell's, and is positive where its positive end is on top. The room above a site is the mean distance to the inhibitors' nearest heavy atom from points 1.5, 3 and 4.5 Å above it, each counted up to 6 Å. Positions are those of the precursor and the atoms that hold it, with the vacuum along +z.", "rates": "Rates are by transition-state theory, from each named method's energies on r²SCAN+rVV10's structures, with a value for each temperature. The spread is the range of the methods' logarithms. rev-vdW-DF2 and optB88-vdW are close kin, so their agreement shows little. Gases are ideal, with their translation, rigid rotation, symmetry number and spin. Estimated vibrations come from a rule of ours, which turns a gas's rigid motions into soft vibrations and is fitted to calculated ones, so their prefactors are only typical ones. On 919 calculated states, most of them outside that fit, it misses the free energy's thermal part by 12% on average (about 13-fold in a rate at 280 °C), and by far more with bulky ligands, so it's shifted to match a like calculated state where there is one. For a bulky precursor that is bonded or reacting on an insulator's layer, that shift instead comes from fits of ours to how tightly its structure is held, made on about 4,000 calculated states. With each face left out in turn, they miss those states' thermal part by 5% on average (about threefold in a rate at 250 °C). They're less sure in the most crowded states, and at a top that is no saddle. On a conductor's layer the same fits are used, and are less sure, since they were made on insulators. They're corrected there by half of their mean miss on the clean face, for that precursor or else for others. Every site is taken to cover 0.2 nm², to match the calculated one, to ignore its neighbours and to trap each molecule that strikes it while it's empty. Desorption follows from that by detailed balance. “At once” marks a constant over kT/h, about 10¹³ s⁻¹, where this theory fails and no spread is given. A reaction's rate is how fast an unreacted site is converted for good, if that were its only reaction. A product can fall back until its by-product leaves, or until a further step uses it up, which is assumed to take a second. Only the time that a site spends unreacted is counted, so a rate can exceed that step's. An H atom that splits off an arriving molecule on a metal is assumed not to return. The rate includes the wait for a molecule, so it can't exceed the collisions, and methods that all reach that limit may still differ on the barrier. Tunnelling, other conformers and a weakly bound molecule's free gliding are left out, so the spread isn't the whole error. These are single steps on an ideal face, and not rates of growth."}, "known_errors": ["This method's transition states missed our check against measurements: r²SCAN+rVV10 put 18 of 19, mostly of small molecules on silicon and metals, lower against the gas than experiments do, and was off by 0.38 eV on average (76% of their mean size, or 3.7 decades in a rate at 250 °C), and rev-vdW-DF2 by 0.30 eV (59%). A second check judged r²SCAN+rVV10's mean errors by pass marks that we fixed beforehand. Its measurements are mostly of small molecules, and its desorptions mostly of weakly bound ones, near 200 K. The 55 free-energy barriers to desorption from metals were 22% off, mostly too high, which passes, but is no better than guessing one value for all (rev-vdW-DF2 was 30% off, mostly too low, and misses). Without Au and Ag r²SCAN+rVV10's error is 32%, which would miss. The 31 on bare oxides and graphite were 18% off, which passes (rev-vdW-DF2 was 29% off, and misses). The 20 prefactors of desorption were 1.5 decades off, mostly too high, which only just passes, but is no better than guessing one value for all. The 16 free-energy barriers to a first reaction on metals were 26% off, mostly too low, which misses (rev-vdW-DF2 was 26% off, mostly too low, and misses). The 14 free-energy barriers to a layer's decomposition on metals were 51% off, mostly too high, which misses, and is no better than guessing one value for all (rev-vdW-DF2 was 50% off, and misses). The worst was four times too high, in a perfect layer that left its fragments no free site, and 3 more layers gave no value. The 10 chances that a precursor reacts at a collision were 4.2 decades off, too high in 8, which misses, and is no better than guessing one value for all (rev-vdW-DF2 was 4.0 decades off, too high in 8, and misses). About half of those references are our estimates from the dose that saturates a face, whereas the calculation is for its best site. The 12 chances that H₂ or CH₄ reacts at a collision with a metal were 1.6 decades off, too high in 12, which passes (rev-vdW-DF2 was 1.0 decades off, too high in 10, and passes). The 43 full layers' densities were 27% off, which misses. On metals the outcome was right for 42 of 43 molecules that react on heating, and 18 of 27 that leave whole, which misses. Another 5 of its slowest cases hadn't ended. No rate was checked for a precursor of Mo, Ru or Hf, on a native oxide, or for any precursor on a layer.", "The layer is one packing in a small periodic cell, on an ideal slab, and a missing molecule repeats in every cell. A real layer has a range of gaps, and boundaries and dirt, and can spread aside to make room. A co-reactant can also change it, as by hydrolysing a silane's remaining ligands. So these numbers don't say whether a real film grows. No barrier in a layer has been checked against a measurement.", "Forty cases on layers were searched again, from another seed and with twice the effort. In r²SCAN+rVV10, 76 bound states moved by 0.06 eV on average (5% of the binding), and three were lower by 0.2 to 0.9 eV. 126 reactions' tops moved by 0.15 eV (13% of their mean distance from the gas's level): 12 were lower by 0.2 to 1.3 eV, and 14 higher by 0.2 to 1.0. So the fastest rate at 250 °C moved over a hundredfold on 17 of 75 faces. Both searches share their potentials and their rules for sites, and can miss the same path.", "Outside the rates, energies are electronic ones, extrapolated to no smearing, with no zero-point, thermal or entropy terms and no spin–orbit coupling. They hold for this slab and coverage, and the slab's size wasn't varied for this case.", "These are calculated steps on ideal slabs, and no forecast of whether or where a film grows, even where the methods agree. A rule that we built on such steps called 22 of 50 published cases of selective deposition rightly (44%), where always saying “no selectivity” gets 25."], "on_the_full_layer": {"the_layer_alone": {"room_above_the_roomiest_site_Å": 3.1, "work_function_eV": 4.48, "dipole_e_Å": 0.39}, "binding": {"value": {"quantity": "adsorption energy of the whole precursor, which is negative where it binds", "eV": {"r²SCAN+rVV10": -0.83, "optB88-vdW": -1.06, "rev-vdW-DF2": -0.75}, "agreement": "The slab's 3 methods with dispersion agree on the sign, and span 0.31 eV, or 37% of r²SCAN+rVV10's value."}, "held_by": "no bond or hydrogen bond, going by distances", "shortest_distances_Å": {"its H to an inhibitor's C": 2.63}, "height_of_its_Hf_above_the_undisturbed_layer's_highest_heavy_atom_Å": 2.5, "bader_charge_of_the_bound_molecule_e": 0.07}, "reactions": [{"sort": "scission of one of its C–H bonds", "equation": "Hf(NMe₂)₄ → C₈H₂₃HfN₄* + H*, by C–H scission", "outcome": "DFT converged a saddle, which in the learned potential leads from the whole precursor to the products.", "doubts": ["Some of these results are doubtful; see the notes after them."], "values": [{"quantity": "energy of the saddle, from the layer and the gas apart", "eV": {"r²SCAN+rVV10": 0.1, "optB88-vdW": -0.2, "rev-vdW-DF2": 0.22}, "agreement": "The slab's 3 methods with dispersion disagree on the sign, and span 0.42 eV, about a value near zero."}, {"quantity": "barrier, from the bound precursor to the saddle", "eV": {"r²SCAN+rVV10": 0.93, "optB88-vdW": 0.86, "rev-vdW-DF2": 0.97}, "agreement": "The slab's 3 methods with dispersion span 0.11 eV, or 12% of r²SCAN+rVV10's value."}, {"quantity": "reaction energy with all the products on the surface, from the layer and the gas apart", "eV": {"r²SCAN+rVV10": -0.36, "optB88-vdW": -0.57, "rev-vdW-DF2": -0.18}, "agreement": "The slab's 3 methods with dispersion agree on the sign, and span 0.39 eV, or 108% of r²SCAN+rVV10's value."}], "states": [{"state": "the reaction's top", "energy_eV": 0.1, "lengths_Å": {"C164–H167": 1.76, "H167–Cu88": 1.94, "C164–Cu89": 3.29}, "height_of_its_Hf_above_the_undisturbed_layer's_highest_heavy_atom_Å": 1.3, "bonded_neighbours_Å": {"Cu88": "9 Cu at 2.45 to 2.54", "Cu89": "H167 1.78, 9 Cu at 2.45 to 2.56", "C164": "H169 1.09, H168 1.09, N165 1.32", "H167": "Cu89 1.78"}, "bader_charges_e": {"Cu88": 0.05, "Cu89": 0.07, "C164": 0.56, "H167": -0.23}, "work_function_eV": 3.72, "dipole_e_Å": 1.01}, {"state": "the products on the surface", "energy_eV": -0.36, "lengths_Å": {"C164–H167": 3.61, "H167–Cu88": 1.74, "C164–Cu89": 4.79}, "height_of_its_Hf_above_the_undisturbed_layer's_highest_heavy_atom_Å": 1.5, "bonded_neighbours_Å": {"Cu88": "H167 1.74, 9 Cu at 2.45 to 2.54", "Cu89": "H167 1.71, 9 Cu at 2.44 to 2.57", "C164": "H169 1.09, H168 1.09, N165 1.27", "H167": "Cu107 1.69, Cu89 1.71, Cu88 1.74"}, "bader_charges_e": {"Cu88": 0.07, "Cu89": 0.09, "C164": 0.75, "H167": -0.31}, "work_function_eV": 3.54, "dipole_e_Å": 1.16}], "positions_Å": {"the reaction's top": "Cu88 5.05 3.81 12.14; Cu89 7.19 5.04 12.14; Hf163 6.15 3.59 17.59; C164 5.72 5.50 15.05; N165 5.42 4.40 15.73; C166 4.09 3.86 15.48; H167 5.88 5.07 13.35; H168 4.92 6.17 14.74; H169 6.71 5.93 15.18; H170 3.31 4.62 15.55; H171 3.86 3.04 16.18; H172 4.07 3.44 14.46; C173 7.24 5.95 18.99; N174 7.65 4.71 18.35; C175 9.06 4.45 18.59; H176 7.82 6.80 18.62; H177 6.18 6.17 18.79; H178 7.36 5.90 20.08; H179 9.36 3.51 18.15; H180 9.27 4.42 19.67; H181 9.69 5.24 18.15; C182 3.27 4.31 18.85; N183 4.59 3.74 18.86; C184 4.99 3.27 20.18; H185 2.99 4.65 17.86; H186 3.21 5.18 19.53; H187 2.52 3.58 19.19; H188 6.01 2.86 20.17; H189 4.97 4.08 20.92; H190 4.33 2.47 20.53; C191 5.84 0.50 17.87; N192 6.63 1.65 17.47; C193 7.95 1.26 17.00; H194 4.85 0.81 18.21; H195 5.70 -0.19 17.02; H196 6.33 -0.06 18.68; H197 8.52 2.13 16.64; H198 8.54 0.79 17.80; H199 7.88 0.56 16.16"}, "notes_on_the_results": {"doubts": ["The search moved inhibitors by up to 1.7 Å across the face, and the energies include that. No barrier to those moves was calculated, so the layer may block more than this shows."]}}, {"sort": "scission of its Hf–NMe₂ bond", "equation": "Hf(NMe₂)₄ → Hf(NMe₂)₃* + NMe₂*", "outcome": "DFT converged a saddle, which in the learned potential leads from the whole precursor to the products.", "doubts": ["Some of these results are doubtful; see the notes after them."], "values": [{"quantity": "energy of the saddle, from the layer and the gas apart", "eV": {"r²SCAN+rVV10": -0.02, "optB88-vdW": -0.28, "rev-vdW-DF2": 0.21}, "agreement": "The slab's 3 methods with dispersion disagree on the sign, and span 0.49 eV."}, {"quantity": "barrier, from the bound precursor to the saddle", "eV": {"r²SCAN+rVV10": 0.81, "optB88-vdW": 0.78, "rev-vdW-DF2": 0.95}, "agreement": "The slab's 3 methods with dispersion span 0.17 eV, or 21% of r²SCAN+rVV10's value."}, {"quantity": "reaction energy with all the products on the surface, from the layer and the gas apart", "eV": {"r²SCAN+rVV10": -0.95, "optB88-vdW": -1.06, "rev-vdW-DF2": -0.63}, "agreement": "The slab's 3 methods with dispersion agree on the sign, and span 0.43 eV, or 45% of r²SCAN+rVV10's value."}], "states": [{"state": "the reaction's top", "energy_eV": -0.02, "lengths_Å": {"Hf163–N165": 3.25, "Hf163–Cu93": 4.4, "N165–Cu88": 1.98}, "height_of_its_Hf_above_the_undisturbed_layer's_highest_heavy_atom_Å": 0.2, "bonded_neighbours_Å": {"Cu88": "N165 1.98, 9 Cu at 2.50 to 2.70", "Cu93": "9 Cu at 2.48 to 2.57", "Hf163": "N192 2.05, N183 2.06, N174 2.07, N121 2.30, N148 2.36", "N165": "C166 1.44, C164 1.46, Cu88 1.98"}, "bader_charges_e": {"Cu88": 0.21, "Cu93": 0.07, "Hf163": 2.48, "N165": -1.08}, "work_function_eV": 4.27, "dipole_e_Å": 0.56}, {"state": "the products on the surface", "energy_eV": -0.95, "lengths_Å": {"Hf163–N165": 5.21, "Hf163–Cu93": 4.99, "N165–Cu88": 1.97}, "height_of_its_Hf_above_the_undisturbed_layer's_highest_heavy_atom_Å": 0.5, "bonded_neighbours_Å": {"Cu88": "N165 1.97, 9 Cu at 2.43 to 2.60", "Cu93": "9 Cu at 2.43 to 2.54", "Hf163": "N192 2.03, N174 2.05, N183 2.05, N121 2.26, N148 2.30", "N165": "C166 1.46, C164 1.46, Cu88 1.97, Cu85 2.07"}, "bader_charges_e": {"Cu88": 0.19, "Cu93": 0.02, "Hf163": 2.46, "N165": -1.11}, "work_function_eV": 4.16, "dipole_e_Å": 0.65}], "notes_on_the_results": {"doubts": ["The search moved inhibitors by up to 2.9 Å across the face, and the energies include that. No barrier to those moves was calculated, so the layer may block more than this shows."]}}, {"sort": "an attack at the N that anchors the inhibitor, with a ligand going to the face's Cu", "equation": "[C₄H₄N]* + Hf(NMe₂)₄ → NMe₂* + [C₄H₄N]Hf(NMe₂)₃*"}], "rates": {"celsius": [150, 250, 350], "gas_pressure_Pa": 10, "log10_collisions_with_a_site_per_second": [4.1, 4.1, 4.0], "the_whole_molecule": {"vibrations": "estimated", "entropy_of_adsorption_J_per_mol_K_at_250_C_and_1_bar": -215, "desorption": {"log10_prefactor_per_second_at_250_C": 19.1, "arrhenius_activation_energy_eV_at_250_C": {"r²SCAN+rVV10": 0.71, "rev-vdW-DF2": 0.63, "optB88-vdW": 0.95}, "log10_rate_constant_per_second": {"r²SCAN+rVV10": [10.6, 12.2, "at once"], "rev-vdW-DF2": [11.5, 13.0, "at once"], "optB88-vdW": [7.8, 10.0, 11.4], "spread": [3.7, 3.0, null]}}, "log10_share_of_sites_taken_if_it_did_not_react": {"r²SCAN+rVV10": [-6.4, -8.1, -9.3], "rev-vdW-DF2": [-7.4, -8.9, -9.9], "optB88-vdW": [-3.7, -5.9, -7.4], "spread": [3.7, 3.0, 2.5]}}, "reactions": [{"equation": "Hf(NMe₂)₄ → C₈H₂₃HfN₄* + H*, by C–H scission", "note": "By r²SCAN+rVV10 at 150 °C its H could return within a second, so its rate holds only if that H is carried off.", "vibrations": "estimated", "over_its_transition_state_from_the_bound_molecule": {"log10_prefactor_per_second_at_250_C": 11.6, "arrhenius_activation_energy_eV_at_250_C": {"r²SCAN+rVV10": 0.79, "rev-vdW-DF2": 0.83, "optB88-vdW": 0.73}, "log10_rate_constant_per_second": {"r²SCAN+rVV10": [2.2, 4.0, 5.2], "rev-vdW-DF2": [1.7, 3.6, 4.9], "optB88-vdW": [2.9, 4.6, 5.7], "spread": [1.2, 1.0, 0.8]}}, "log10_reverse_rate_constant_per_second": {"r²SCAN+rVV10": [6.7, 7.8, 8.6], "rev-vdW-DF2": [7.4, 8.4, 9.1], "optB88-vdW": [7.8, 8.7, 9.3], "spread": [1.1, 0.9, 0.7]}, "log10_chance_that_a_colliding_molecule_reacts_before_it_leaves": {"r²SCAN+rVV10": [-8.4, -8.2, -8.1], "rev-vdW-DF2": [-9.8, -9.4, -9.1], "optB88-vdW": [-4.9, -5.4, -5.7], "spread": [4.9, 4.0, 3.4]}, "log10_rate_per_site_per_second_if_it_were_the_only_reaction": {"r²SCAN+rVV10": [-4.3, -4.2, -4.0], "rev-vdW-DF2": [-5.7, -5.3, -5.0], "optB88-vdW": [-0.7, -1.3, -1.7], "spread": [5.0, 4.0, 3.3]}}, {"equation": "Hf(NMe₂)₄ → Hf(NMe₂)₃* + NMe₂*", "note": "By r²SCAN+rVV10 at 150 °C its product mostly falls back, so its rate rests on the assumed further step, and would be higher if that is quicker.", "vibrations": "estimated", "over_its_transition_state_from_the_bound_molecule": {"log10_prefactor_per_second_at_250_C": 8.7, "log10_rate_constant_per_second": {"r²SCAN+rVV10": [-0.4, 1.3, 2.5], "rev-vdW-DF2": [-2.1, 0.0, 1.4], "optB88-vdW": [-0.1, 1.6, 2.7], "spread": [2.0, 1.6, 1.3]}}, "log10_rate_per_site_per_second_if_it_were_the_only_reaction": {"r²SCAN+rVV10": [-7.5, -9.6, -11.1], "rev-vdW-DF2": [-11.2, -12.6, -13.6], "optB88-vdW": [-6.0, -8.5, -10.1], "spread": [5.2, 4.1, 3.5]}}, {"equation": "[C₄H₄N]* + Hf(NMe₂)₄ → NMe₂* + [C₄H₄N]Hf(NMe₂)₃*, where the inhibitor's group is in square brackets", "vibrations": "estimated", "over_its_transition_state_from_the_bound_molecule": {"log10_prefactor_per_second_at_250_C": 9.5, "log10_rate_constant_per_second": {"r²SCAN+rVV10": [-11.4, -7.4, -4.7], "rev-vdW-DF2": [-12.5, -8.3, -5.4], "optB88-vdW": [-10.7, -6.9, -4.3], "spread": [1.8, 1.4, 1.1]}}, "log10_rate_per_site_per_second_if_it_were_the_only_reaction": {"r²SCAN+rVV10": [-17.8, -15.6, -14.4], "rev-vdW-DF2": [-19.9, -17.2, -15.9], "optB88-vdW": [-14.4, -12.8, -12.5], "spread": [5.5, 4.4, 3.4]}}]}}, "on_the_layer_with_one_molecule_missing": {"the_layer_alone": {"room_above_the_roomiest_site_Å": 3.1, "work_function_eV": 4.35, "dipole_e_Å": 0.5}, "binding": {"doubts": ["Some of these results are doubtful; see the notes after them."], "value": {"quantity": "adsorption energy of the whole precursor, which is negative where it binds", "eV": {"r²SCAN+rVV10": -1.33, "optB88-vdW": -1.36, "rev-vdW-DF2": -0.96}, "agreement": "The slab's 3 methods with dispersion agree on the sign, and span 0.40 eV, or 30% of r²SCAN+rVV10's value."}, "held_by": "bonding of its Hf to an inhibitor's N and bonding of its N to the face's Cu", "shortest_distances_Å": {"its Hf to an inhibitor's N": 2.43, "its N to the face's Cu": 2.07}, "height_of_its_Hf_above_the_undisturbed_layer's_highest_heavy_atom_Å": -0.4, "bader_charge_of_the_bound_molecule_e": 0.29, "notes_on_the_results": {"doubts": ["The search moved inhibitors by up to 1.9 Å across the face, and the energies include that. No barrier to those moves was calculated, so the layer may block more than this shows."]}}, "reactions": [{"sort": "scission of one of its C–H bonds", "equation": "Hf(NMe₂)₄ → C₈H₂₃HfN₄* + H*, by C–H scission", "outcome": "DFT converged a saddle, which in the learned potential leads from the whole precursor to the products. On the way in between the inhibitors, the potential found no hump that lay above both its own top of the reaction and a level 1.1 eV under the gas.", "values": [{"quantity": "energy of the saddle, from the layer and the gas apart", "eV": {"r²SCAN+rVV10": -0.38, "optB88-vdW": -0.5, "rev-vdW-DF2": -0.17}, "agreement": "The slab's 3 methods with dispersion agree on the sign, and span 0.33 eV, or 87% of r²SCAN+rVV10's value."}, {"quantity": "barrier, from the bound precursor to the saddle", "eV": {"r²SCAN+rVV10": 0.95, "optB88-vdW": 0.86, "rev-vdW-DF2": 0.79}, "agreement": "The slab's 3 methods with dispersion span 0.16 eV, or 17% of r²SCAN+rVV10's value."}, {"quantity": "reaction energy with all the products on the surface, from the layer and the gas apart", "eV": {"r²SCAN+rVV10": -0.67, "optB88-vdW": -0.86, "rev-vdW-DF2": -0.48}, "agreement": "The slab's 3 methods with dispersion agree on the sign, and span 0.38 eV, or 57% of r²SCAN+rVV10's value."}], "states": [{"state": "the reaction's top", "energy_eV": -0.38, "lengths_Å": {"C155–H159": 1.77, "H159–Cu86": 1.77, "C155–Cu87": 3.24}, "height_of_its_Hf_above_the_undisturbed_layer's_highest_heavy_atom_Å": 1.0, "bonded_neighbours_Å": {"Cu86": "H159 1.77, 9 Cu at 2.44 to 2.56", "Cu87": "H159 1.75, 9 Cu at 2.44 to 2.55", "C155": "H160 1.08, H158 1.09, N156 1.32", "H159": "Cu87 1.75, Cu86 1.77"}, "bader_charges_e": {"Cu86": 0.06, "Cu87": 0.04, "C155": 0.59, "H159": -0.23}, "work_function_eV": 3.59, "dipole_e_Å": 1.12}, {"state": "the products on the surface", "energy_eV": -0.67, "lengths_Å": {"C155–H159": 3.54, "H159–Cu86": 1.73, "C155–Cu87": 4.13}, "height_of_its_Hf_above_the_undisturbed_layer's_highest_heavy_atom_Å": 0.9, "bonded_neighbours_Å": {"Cu86": "H159 1.73, 9 Cu at 2.47 to 2.59", "Cu87": "9 Cu at 2.46 to 2.53", "C155": "H158 1.09, H160 1.09, N156 1.27", "H159": "Cu90 1.73, Cu86 1.73, Cu91 1.74"}, "bader_charges_e": {"Cu86": 0.07, "Cu87": -0.05, "C155": 0.74, "H159": -0.32}, "work_function_eV": 3.54, "dipole_e_Å": 1.16}], "positions_Å": {"the reaction's top": "Cu86 0.79 1.23 12.16; Cu87 2.86 2.52 12.16; Hf154 3.72 1.46 17.27; C155 1.54 1.98 15.07; N156 2.05 1.07 15.88; C157 1.33 -0.20 15.89; H158 1.95 2.98 15.05; H159 1.98 1.64 13.39; H160 0.51 1.89 14.75; H161 0.26 -0.06 16.08; H162 1.75 -0.87 16.64; H163 1.43 -0.69 14.91; C164 4.75 3.96 16.25; N165 5.16 2.85 17.07; C166 6.57 2.88 17.40; H167 3.66 3.94 16.09; H168 4.96 4.93 16.73; H169 5.23 3.96 15.26; H170 6.84 1.99 17.98; H171 6.81 3.76 18.01; H172 7.21 2.91 16.51; C173 1.29 1.71 19.01; N174 2.56 2.33 18.66; C175 2.78 3.54 19.42; H176 1.13 0.78 18.45; H177 0.45 2.38 18.78; H178 1.24 1.46 20.08; H179 3.71 4.01 19.12; H180 1.96 4.26 19.28; H181 2.84 3.33 20.50; C182 3.83 -0.99 19.23; N183 4.38 -0.24 18.12; C184 5.66 -0.78 17.69; H185 4.51 -0.98 20.10; H186 2.88 -0.57 19.56; H187 3.67 -2.04 18.97; H188 6.10 -0.16 16.89; H189 6.38 -0.80 18.52; H190 5.56 -1.80 17.29"}}, {"sort": "scission of its Hf–NMe₂ bond", "equation": "Hf(NMe₂)₄ → Hf(NMe₂)₃* + NMe₂*"}, {"sort": "an attack at the N that anchors the inhibitor, with a ligand going to the face's Cu", "equation": "[C₄H₄N]* + Hf(NMe₂)₄ → NMe₂* + [C₄H₄N]Hf(NMe₂)₃*", "outcome": "DFT converged a saddle, which in the learned potential leads from the whole precursor to the products. On the way in between the inhibitors, the potential found no hump that lay above both its own top of the reaction and a level 1.1 eV under the gas.", "values": [{"quantity": "energy of the saddle, from the layer and the gas apart", "eV": {"r²SCAN+rVV10": -0.93, "optB88-vdW": -1.01, "rev-vdW-DF2": -0.61}, "agreement": "The slab's 3 methods with dispersion agree on the sign, and span 0.40 eV, or 43% of r²SCAN+rVV10's value."}, {"quantity": "barrier, from the bound precursor to the saddle", "eV": {"r²SCAN+rVV10": 0.4, "optB88-vdW": 0.35, "rev-vdW-DF2": 0.35}, "agreement": "The slab's 3 methods with dispersion span 0.05 eV, or 13% of r²SCAN+rVV10's value."}, {"quantity": "reaction energy with all the products on the surface, from the layer and the gas apart", "eV": {"r²SCAN+rVV10": -1.38, "optB88-vdW": -1.53, "rev-vdW-DF2": -1.11}, "agreement": "The slab's 3 methods with dispersion agree on the sign, and span 0.42 eV, or 30% of r²SCAN+rVV10's value."}], "states": [{"state": "the reaction's top", "energy_eV": -0.93, "lengths_Å": {"Hf154–N112": 2.42, "Hf154–N156": 3.66, "N156–Cu86": 1.93}, "height_of_its_Hf_above_the_undisturbed_layer's_highest_heavy_atom_Å": -0.2, "bonded_neighbours_Å": {"Cu86": "N156 1.93, 9 Cu at 2.47 to 2.63", "N112": "C111 1.39, C113 1.40, Cu103 2.17, Hf154 2.42", "Hf154": "N165 2.02, N174 2.05, N183 2.06, N139 2.37, N112 2.42, C175 2.86", "N156": "C157 1.45, C155 1.46, Cu86 1.93"}, "bader_charges_e": {"Cu86": 0.21, "N112": -1.27, "Hf154": 2.46, "N156": -1.11}, "work_function_eV": 4.04, "dipole_e_Å": 0.75}, {"state": "the products on the surface", "energy_eV": -1.38, "lengths_Å": {"Hf154–N112": 2.34, "Hf154–N156": 4.73, "N156–Cu86": 2.02}, "height_of_its_Hf_above_the_undisturbed_layer's_highest_heavy_atom_Å": 0.3, "bonded_neighbours_Å": {"Cu86": "N156 2.02, 9 Cu at 2.48 to 2.62", "N112": "C111 1.36, C113 1.38, Hf154 2.34", "Hf154": "N165 2.02, N174 2.04, N183 2.05, N139 2.29, N112 2.34", "N156": "C155 1.46, C157 1.46, Cu91 2.01, Cu86 2.02"}, "bader_charges_e": {"Cu86": 0.2, "N112": -1.31, "Hf154": 2.45, "N156": -1.1}, "work_function_eV": 4.1, "dipole_e_Å": 0.7}]}], "rates": {"celsius": [150, 250, 350], "gas_pressure_Pa": 10, "log10_collisions_with_a_site_per_second": [4.1, 4.1, 4.0], "the_whole_molecule": {"vibrations": "estimated", "entropy_of_adsorption_J_per_mol_K_at_250_C_and_1_bar": -317, "desorption": {"log10_prefactor_per_second_at_250_C": 24.4, "arrhenius_activation_energy_eV_at_250_C": {"r²SCAN+rVV10": 1.28, "optB88-vdW": 1.31}, "log10_rate_constant_per_second": {"r²SCAN+rVV10": [9.2, 12.1, "at once"], "rev-vdW-DF2": ["at once", "at once", "at once"], "optB88-vdW": [8.8, 11.8, "at once"]}}, "log10_share_of_sites_taken_if_it_did_not_react": {"r²SCAN+rVV10": [-5.0, -8.0, -10.0], "rev-vdW-DF2": [-9.4, -11.6, -13.0], "optB88-vdW": [-4.7, -7.7, -9.8], "spread": [4.7, 3.9, 3.2]}}, "reactions": [{"equation": "Hf(NMe₂)₄ → C₈H₂₃HfN₄* + H*, by C–H scission", "note": "By r²SCAN+rVV10 at 150 °C its H could return within a second, so its rate holds only if that H is carried off.", "vibrations": "estimated", "over_its_transition_state_from_the_bound_molecule": {"log10_prefactor_per_second_at_250_C": 17.2, "arrhenius_activation_energy_eV_at_250_C": {"r²SCAN+rVV10": 0.87, "rev-vdW-DF2": 0.72, "optB88-vdW": 0.78}, "log10_rate_constant_per_second": {"r²SCAN+rVV10": [6.8, 8.7, 10.1], "rev-vdW-DF2": [8.6, 10.3, 11.4], "optB88-vdW": [7.8, 9.6, 10.8], "spread": [1.8, 1.6, 1.3]}}, "log10_reverse_rate_constant_per_second": {"r²SCAN+rVV10": [9.1, 9.8, 10.3], "rev-vdW-DF2": [8.8, 9.6, 10.1], "optB88-vdW": [8.3, 9.2, 9.8], "spread": [0.8, 0.6, 0.5]}, "log10_chance_that_a_colliding_molecule_reacts_before_it_leaves": {"r²SCAN+rVV10": [-2.4, -3.4, -4.0], "rev-vdW-DF2": [-4.9, -5.4, -5.7], "optB88-vdW": [-1.0, -2.2, -3.0], "spread": [3.9, 3.2, 2.7]}, "log10_rate_per_site_per_second_if_it_were_the_only_reaction": {"r²SCAN+rVV10": [1.7, 0.7, 0.1], "rev-vdW-DF2": [-0.8, -1.3, -1.6], "optB88-vdW": [3.1, 1.9, 1.1], "spread": [3.9, 3.2, 2.7]}}, {"equation": "Hf(NMe₂)₄ → Hf(NMe₂)₃* + NMe₂*"}, {"equation": "[C₄H₄N]* + Hf(NMe₂)₄ → NMe₂* + [C₄H₄N]Hf(NMe₂)₃*, where the inhibitor's group is in square brackets", "note": "By r²SCAN+rVV10 at 150 °C its product mostly falls back, so its rate rests on the assumed further step, and would be higher if that is quicker.", "vibrations": "estimated", "over_its_transition_state_from_the_bound_molecule": {"log10_prefactor_per_second_at_250_C": 14.5, "log10_rate_constant_per_second": {"r²SCAN+rVV10": [9.6, 10.5, 11.2], "rev-vdW-DF2": [10.2, 11.0, 11.6], "optB88-vdW": [10.2, 11.1, 11.6], "spread": [0.6, 0.6, 0.4]}}, "log10_rate_per_site_per_second_if_it_were_the_only_reaction": {"r²SCAN+rVV10": [-1.7, -4.9, -7.0], "rev-vdW-DF2": [-4.9, -7.5, -9.2], "optB88-vdW": [0.1, -3.4, -5.8], "spread": [5.0, 4.1, 3.4]}}]}}, "run_times": ["annealing of the layer with the learned potential PET-MAD and D3(BJ), 2 runs (153 to 162 atoms): 418 to 434 s each on 16 vCPUs (Intel Xeon).", "search for the precursor's poses on the layer with the learned potential PET-MAD and D3(BJ), 2 runs (190 to 199 atoms): 873 to 990 s each on 16 vCPUs (AMD EPYC).", "search for the precursor's reaction in the layer with the learned potential PET-MAD and D3(BJ), 6 runs (190 to 199 atoms): 2,578 to 4,910 s each on 16 vCPUs (AMD EPYC, Intel Xeon).", "r²SCAN+rVV10 relaxation of a molecule in the DFT code, with the learned potential PET-MAD choosing the steps (37 atoms): 169 s on 16 vCPUs (AMD EPYC).", "r²SCAN+rVV10 single point of a molecule in the DFT code, with a search for lower electronic states (37 atoms): 47 s on 16 vCPUs (AMD EPYC).", "r²SCAN+rVV10 relaxation, with the learned potential PET-MAD choosing the steps, 22 runs (153 to 199 atoms): 87 to 1,972 s each on 16 vCPUs (AMD EPYC, Intel Xeon).", "anneals by molecular dynamics, and relaxations with a learned potential, and not DFT, 14 runs (190 to 199 atoms): 74 to 294 s each on one shared H100.", "a run of the DFT code that needed more memory, 19 runs (190 to 199 atoms): 901 to 5,642 s each on 16 vCPUs (AMD EPYC, Intel Xeon).", "r²SCAN+rVV10 single point, with a search for lower electronic states, 4 runs (199 atoms): 803 to 1,606 s each on 32 vCPUs (AMD EPYC, Intel Xeon).", "r²SCAN+rVV10 single point, with a search for lower electronic states, 12 runs (153 to 199 atoms): 1,073 to 5,011 s each on 16 vCPUs (AMD EPYC, Intel Xeon).", "r²SCAN+rVV10 search for a saddle in the DFT code, with the learned potential PET-MAD choosing the steps, 12 runs (190 to 199 atoms): 376 to 2,469 s each on 16 vCPUs (AMD EPYC, Intel Xeon).", "rev-vdW-DF2 single point, with a search for lower electronic states, 7 runs (153 to 190 atoms): 680 to 2,837 s each on 16 vCPUs (AMD EPYC, Intel Xeon).", "optB88-vdW single point, with a search for lower electronic states, 10 runs (153 to 199 atoms): 550 to 1,974 s each on 16 vCPUs (AMD EPYC, Intel Xeon).", "rev-vdW-DF2 single point of a molecule in the DFT code, with a search for lower electronic states (37 atoms): 23 s on 16 vCPUs (AMD EPYC).", "optB88-vdW single point of a molecule in the DFT code, with a search for lower electronic states (37 atoms): 24 s on 16 vCPUs (AMD EPYC).", "rev-vdW-DF2 single point, with a search for lower electronic states, 9 runs (190 to 199 atoms): 388 to 1,290 s each on 32 vCPUs (AMD EPYC, Intel Xeon).", "optB88-vdW single point, with a search for lower electronic states, 6 runs (190 to 199 atoms): 402 to 999 s each on 32 vCPUs (AMD EPYC, Intel Xeon)."]}